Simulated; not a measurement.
{"formula": "Ti6CuAl", "space_group": "P-6m2", "property": "plasma frequency and Fermi velocity", "method": {"name": "r²SCAN", "program": "The DFT code and BoltzTraP2 26.3.1", "known_error": "In our tests on 28 metals, its plasma frequencies missed the measured ones by 13% in the median and were mostly too high, most of all in the magnets Fe and FeSn, at 1.7 and 2.6 times the measured."}, "notes": ["BoltzTraP2 interpolated the bands from 945 irreducible k-points. The sums over the Fermi surface are at 300 K, without spin–orbit coupling, averaged over magnetic domains. The plasma frequency is Drude's, unscreened. All electrons are taken to have one mean free path λ, which isn't calculated. Correlations that make electrons heavier are left out.", "These are the figures of the magnetic order that is given, and can change much with that order.", "The remaining notes are on the crystal's structure and ground state.", "r²SCAN can give a metal moments that are too large, or that the real one lacks, and can choose the wrong order."], "caution": "The crystal's structure or ground state is in some doubt; see the notes after the results.", "values": {"plasma_frequency_eV": 1.33, "rms_fermi_velocity_1e5_m_per_s": 1.25, "resistivity_times_mean_free_path_1e-16_ohm_m2": 37.9, "lowest_plasma_frequency_eV": 1.3, "highest_plasma_frequency_eV": 1.37, "resistivity_times_mean_free_path_along_best_axis_1e-16_ohm_m2": 35.4, "resistivity_times_mean_free_path_along_worst_axis_1e-16_ohm_m2": 39.2}, "structure": {"cell": {"a": 5.684, "c": 4.628}, "sites": [["Ti", "3j", 0.4948, 0.5052, 0], ["Ti", "3k", 0.8377, 0.1623, 0.5], ["Cu", "1a", 0, 0, 0], ["Al", "1d", "1/3", "2/3", 0.5]], "relaxed_in": "r²SCAN", "starting_structure": "a calculated one from the Alexandria database"}, "ground_state": {"method": "r²SCAN", "program": "dft", "energy_above_hull_meV_per_atom": 66, "magnetic_order": "antiferromagnetic"}, "notes_on_the_results": {"notes": ["The plasma frequency is 1.30 eV in the ab plane and 1.37 along c, with a root mean square of 1.33. On their own k-mesh, these sums have 0.69 states per eV and atom at the Fermi level.", "The resistivity times λ is 39.2 × 10⁻¹⁶ Ω m² in the ab plane and 35.4 along c, with a harmonic mean of 37.9.", "The remaining notes are on the crystal's structure and ground state.", "In its magnetic order, a distortion shifts atoms by up to 0.01 Å, which is averaged out in the structure that is given."]}, "run_times": {"this_property": ["r²SCAN single point with band energies, 8 runs (16 atoms, 550 k-points, spin-polarised): from 56 s (bands at 60 k-points) to 2.2 min (bands at 320 k-points) on 16 vCPUs (AMD EPYC), summing to 14 min.", "BoltzTraP2, band interpolation and Boltzmann transport, 4 runs (16 atoms): from 5 s (26 bands, 60 irreducible k-points) to 13 s (24 bands, 945 irreducible k-points) on 4 vCPUs (AMD EPYC), summing to 29 s.", "Together these used 3.8 vCPU-hours."]}}